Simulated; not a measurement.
{"formula": "ScNbO4", "space_group": "Pnc2", "property": "band gap under pressure", "method": {"name": "r²SCAN, from cells of slightly less and more volume with the shape and atoms relaxed, at 0 K", "program": "dft", "known_error": "In our tests of r²SCAN on nine mostly stiff crystals without moments, the gap's dE/d ln V was on average 1.0 eV from the measured one and its dE/dP 7 meV per GPa, though a soft crystal's error per GPa can be many times that."}, "notes": ["The remaining notes are on the crystal's structure and ground state.", "In a wide-gap oxide of Ti, V, Nb, Ta, Mo or W, the gap in r²SCAN is typically 0 to 15% below the measured edge of absorption, by our tests."], "caution": "Some of these results are doubtful; see the notes after them.", "values": {"gap_slope_with_pressure_meV_per_GPa": -2.3, "gap_slope_with_log_volume_eV": 0.38, "least_direct_gap_slope_with_log_volume_eV": 0.17, "hydrostatic_bulk_modulus_GPa": 164}, "structure": {"cell": {"a": 5.104, "b": 4.813, "c": 5.705}, "sites": [["Sc", "2a", 0, 0, 0], ["Nb", "2b", 0.5, 0, 0.3667], ["O", "4c", 0.189, 0.2115, 0.2853], ["O", "4c", 0.337, 0.7397, 0.5658]], "relaxed_in": "r²SCAN", "starting_structure": "a calculated one from the Alexandria database"}, "ground_state": {"method": "r²SCAN", "program": "dft", "energy_above_hull_meV_per_atom": 14, "band_gap_eV": 3.82, "magnetic_order": "none"}, "notes_on_the_results": {"notes": ["With 2% less and more volume (steps of 0.02 in ln V), and the shape and atoms relaxed, the pressure changes by +3.36 and −3.21 GPa, which is a bulk modulus of 164 GPa. Each 1% of volume changes a by 0.33%, b by 0.16% and c by 0.51%.", "The r²SCAN gap changes by −10 meV when squeezed and by +5 meV when stretched, so dE/d ln V is 0.38 eV and dE/dP is −2.3 meV per GPa. The two sides differ, so that slope is rough.", "The least direct gap changes by −2 meV when squeezed and by +5 meV when stretched, so its dE/d ln V is 0.17 eV and its dE/dP is −1.1 meV per GPa. The two sides differ, so that slope is rough.", "A slope of under 1 eV in the volume is within the method's error, so even its sign is unsure.", "The remaining notes are on the crystal's structure and ground state.", "The crystal lies 14 meV per atom above another structure of this formula, one from the Materials Project in space group P2/c."]}, "run_times": {"this_property": ["r²SCAN relaxation in a fixed cell, 8 runs (12 atoms, 256 k-points): from 9 s (2 steps) to 16 s (5 steps) on 16 vCPUs (AMD EPYC), summing to 1.8 min.", "r²SCAN single point with band energies, 3 runs (12 atoms, 72 k-points): from 15 s (bands at 35 k-points) to 20 s (bands at 73 k-points) on 4 vCPUs (AMD EPYC), summing to 50 s.", "Together these used 32 vCPU-minutes."]}}